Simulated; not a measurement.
{"title": "The resistivity that dilute Sn adds to MoSi2", "method": "Plane-wave PAW DFT in our DFT code, at 570 eV with a Fermi–Dirac smearing of 0.1 eV. In a small cell of 81 sites, r²SCAN relaxed each defect from one or more shaken starts with no symmetry, and the lowest end was searched for lower electronic and magnetic states in each functional but LAK, which is run without spin, and only where r²SCAN finds no moment. A moment that gains under 0.01 eV is dropped. That form, and up to two within 0.2 eV of it, were then relaxed with their symmetry held in a large cell of 225 sites at the crystal's own lattice, which chose between them. The resistivity is that of a lone defect in the infinite metal, to all orders in the large cell's self-consistent potential (on 4×4×4 k-points), and is averaged over its equivalent sites and orientations. One at.% is one defect for each 100 of the crystal's atoms. PBEsol, RPBE and LAK take the same structure, scaled to their own volume of the crystal. It's the cold, dilute limit, with no phonons, clusters or Kondo effect, and with no spin–orbit coupling unless that is named.", "our tests": "In our r²SCAN tests on about ten symmetric defects in six good metals, a denser mesh or a smearing of 0.04 eV changed the resistivity by at most 2%, and a cell of half the size by at most 4% (or 5% for one very weak scatterer). On 28 impurities' places, about twice as many fresh starts of the same kinds found nothing lower by more than about 0.01 eV, but other kinds of start often did. The functionals' spread is no bound on the error. Where H, B, C, N, O, F, P, S, Cl or Ar stands for a host atom, it was also searched from farther off that site. That found a lower form or pair at about one site in five, as their records say. Other guests had that search only in a few roomy hosts. About 600 of the searched sites also had a wider search in VASP, which led to a still lower form or pair at about 4% of them, so some of the rest probably have one too.", "lab check": "This method passed its lab check on elemental metals. The main method differed from the measured residual resistivities of 67 solutes and vacancies, in 12 elemental metals, by 30% on average, where our limit for passing is 35%. The 6 vacancies were off by a factor of 1.6 on average (5 too high), and the 12 solutes in cobalt by a factor of 1.6 on average (11 too low). The worst was a magnetic solute, too low by a factor of 4.9 in r²SCAN, but within a quarter in three other functionals. The main method differed from 6 less certain values, among them Ru's only two, by a factor of 2.3 on average. We found no measurement for Rh, Ir or a compound.", "host": {"formula": "MoSi2", "structure": "C11b", "space group": "I4/mmm (139)", "a, b and c in r²SCAN, Å": [3.202, 3.202, 7.819]}, "defects": [{"defect": "Sn on the Mo site", "the added resistivity in the dilute limit, in µΩ·cm per at.%, as a mean over directions": {"r²SCAN": 339.0, "PBEsol": 283.0, "RPBE": 301.0, "LAK": 417.0}, "the methods' range, as % of their mean": 40, "that resistivity along each axis, in r²SCAN": {"a": 445.0, "c": 127.0}, "that resistivity from the small cell, in r²SCAN": {"relaxed": 496.0, "with the host's atoms left on their sites": 601.0}, "the relaxed defect, in r²SCAN": {"nearest atoms' distances from it, Å (and those of their sites in the perfect crystal)": ["2 Si at 2.74 (2.62)", "8 Si at 2.78 (2.60)", "4 Mo at 3.20 (3.20)"], "largest move of a host atom, Å": 0.19, "swelling of the crystal at a fixed number of sites, Å³, from the stress": 12.1, "Bader charge, e": 0.39, "host atoms' median Bader charges, e": {"Mo": 0.15, "Si": -0.08}}, "search": {"starts": 1}, "doubts": ["Some of these results are doubtful; see the notes after them."], "notes_on_the_results": {"doubts": ["Defects add very much in this crystal, as they do in semimetals. The value is only the slope at vanishing concentration, with the pure, cold crystal's Fermi level. A whole at.% would shift and blur the bands, and may add far less, as it may at room temperature.", "The small cell's value is 46% higher, so the large one's may not have converged.", "Its r²SCAN energy of formation is about 0.6 eV lower than in the small cell, and so may not have converged.", "In r²SCAN, PBEsol, RPBE and LAK the program warns that the defect's disturbance fills the supercell."]}}, {"defect": "Sn on the Si site", "the added resistivity in the dilute limit, in µΩ·cm per at.%, as a mean over directions": {"r²SCAN": 1.69, "PBEsol": 1.81, "RPBE": 1.8, "LAK": 1.59}, "the methods' range, as % of their mean": 13, "that resistivity along each axis, in r²SCAN": {"a": 1.24, "c": 2.59}, "that resistivity from the small cell, in r²SCAN": {"relaxed": 1.07, "with the host's atoms left on their sites": 0.156}, "the relaxed defect, in r²SCAN": {"nearest atoms' distances from it, Å (and those of their sites in the perfect crystal)": ["1 Mo at 2.66 (2.58)", "1 Si at 2.68 (2.62)", "4 Mo at 2.70 (2.63)", "4 Si at 2.70 (2.61)", "4 Si at 3.21 (3.20)"], "largest move of a host atom, Å": 0.09, "swelling of the crystal at a fixed number of sites, Å³, from the stress": 9.7, "Bader charge, e": 0.24, "host atoms' median Bader charges, e": {"Mo": 0.15, "Si": -0.08}}, "search": {"starts": 1}, "doubts": ["Some of these results are doubtful; see the notes after them."], "notes_on_the_results": {"doubts": ["Defects add very much in this crystal, as they do in semimetals. The value is only the slope at vanishing concentration, with the pure, cold crystal's Fermi level. A whole at.% would shift and blur the bands, and may add far less, as it may at room temperature.", "The small cell's value is 37% lower, so the large one's may not have converged."]}}], "where it sits": {"about": "Each place's energy over the lowest one's, in eV, with any host atom that it replaces returned to the crystal. Vibrations are left out, and this doesn't say how much dissolves. The energies depend on the host's chemical potentials, and are given at the two outer bounds, where one of its own point defects costs nothing. A compound that forms a second phase first can stop an eV or more short of either. A functional is left out if those defects lack it, or if in it they would form by themselves. A place that is lowest at both bounds is lowest at any composition, and otherwise these don't settle it.", "at the bound that is rich in Mo": {"on the Mo site": {"r²SCAN": 7.95, "PBEsol": 7.64, "RPBE": 7.21}, "on the Si site": {"r²SCAN": 0.0, "PBEsol": 0.0, "RPBE": 0.0}}, "at the bound that is rich in Si": {"on the Mo site": {"r²SCAN": 0.0, "PBEsol": 0.0, "RPBE": 0.0}, "on the Si site": {"r²SCAN": 0.9, "PBEsol": 0.99, "RPBE": 0.83}}, "halfway between those": {"on the Mo site": {"r²SCAN": 3.53, "PBEsol": 3.32, "RPBE": 3.19}, "on the Si site": {"r²SCAN": 0.0, "PBEsol": 0.0, "RPBE": 0.0}}}, "series": ["The resistivity of Sn in place of an atom in conductors for wiring (those whose own defects typically add over 60 µΩ·cm per at.%)", "The resistivity of foreign atoms on the Mo site of MoSi2", "The resistivity of foreign atoms on the Si site of MoSi2"], "structures, in r²SCAN": {"crystal": {"primitive vectors, Å": [[0.0, -3.2017, 0.0], [-3.2017, 0.0, 0.0], [1.6009, -1.6009, -3.9094]], "atoms, Å": ["Mo 0 0 0", "Si -1.6009 -1.6009 -1.288", "Si 0 -3.2017 -2.6215"], "supercell, in primitive vectors": [[0, 5, 0], [-5, 0, 0], [-4, 4, 3]]}, "Sn on the Mo site": {"place in the crystal, Å": [0.0, 0.0, 0.0], "nearest atoms, from there": ["Sn 0 0 0", "Si 0 0 2.74", "Si 0 0 -2.74", "Si 1.729 1.729 1.325", "Si -1.729 1.729 1.325", "Si 1.729 -1.729 1.325", "Si -1.729 -1.729 1.325", "Si -1.729 1.729 -1.325", "Si 1.729 1.729 -1.325", "Si -1.729 -1.729 -1.325", "Si 1.729 -1.729 -1.325", "Mo 0 -3.197 0", "Mo 0 3.197 0", "Mo -3.197 0 0", "Mo 3.197 0 0", "Si 0 3.215 2.616", "Si -3.215 0 2.616", "Si 3.215 0 2.616", "Si 0 -3.215 2.616", "Si 0 3.215 -2.616", "Si -3.215 0 -2.616", "Si 3.215 0 -2.616", "Si 0 -3.215 -2.616"]}, "Sn on the Si site": {"place in the crystal, Å": [-1.601, -1.601, -1.288], "nearest atoms, from there": ["Sn 0 0 -0.044", "Si 0 0 2.631", "Mo 1.643 -1.643 1.328", "Mo -1.643 -1.643 1.328", "Mo 1.643 1.643 1.328", "Mo -1.643 1.643 1.328", "Mo 0 0 -2.703", "Si 1.659 1.659 -1.374", "Si -1.659 1.659 -1.374", "Si 1.659 -1.659 -1.374", "Si -1.659 -1.659 -1.374", "Si 0 -3.206 0.007", "Si 0 3.206 0.007", "Si -3.206 0 0.007", "Si 3.206 0 0.007", "Si 0 3.21 2.586", "Si 3.21 0 2.586", "Si -3.21 0 2.586", "Si 0 -3.21 2.586", "Mo 0 3.209 -2.626", "Mo -3.209 0 -2.626", "Mo 3.209 0 -2.626", "Mo 0 -3.209 -2.626"]}}, "run_times": ["r²SCAN relaxation of the perfect crystal in our DFT code (3 atoms): 12 s on 8 vCPUs (AMD EPYC).", "r²SCAN relaxations from several starts, without symmetry, in our DFT code, 2 runs (81 atoms): 469 to 520 s each on 16 vCPUs (Intel Xeon).", "r²SCAN search for lower electronic states in our DFT code, 2 runs (81 atoms): 577 to 1,051 s each on 16 vCPUs (Intel Xeon).", "PBEsol stresses of the perfect crystal, for its volume, in our DFT code (3 atoms): 15 s on 8 vCPUs (AMD EPYC).", "PBEsol search for lower electronic states in our DFT code, 2 runs (81 atoms): 230 to 292 s each on 16 vCPUs (Intel Xeon 6975P-C, Intel Xeon Platinum 8259CL).", "RPBE stresses of the perfect crystal, for its volume, in our DFT code (3 atoms): 17 s on 8 vCPUs (AMD EPYC).", "RPBE search for lower electronic states in our DFT code, 2 runs (81 atoms): 115 to 199 s each on 16 vCPUs (AMD EPYC, Intel Xeon 6975P-C).", "r²SCAN relaxation in our DFT code, 2 runs (225 atoms): 188 to 397 s each on 16 vCPUs (AMD EPYC 9755, Intel Xeon).", "r²SCAN residual resistivity in our DFT code, 6 runs (81 to 225 atoms): 67 to 1,292 s each on 16 vCPUs (AMD EPYC, AMD EPYC 9R45, Intel Xeon, Intel Xeon 6975P-C).", "PBEsol residual resistivity in our DFT code, 2 runs (225 atoms): 200 to 308 s each on 16 vCPUs (AMD EPYC).", "RPBE residual resistivity in our DFT code, 2 runs (225 atoms): 535 to 591 s each on 16 vCPUs (Intel Xeon, Intel Xeon 6975P-C).", "LAK stresses of the perfect crystal, for its volume, in our DFT code (3 atoms): 19 s on 8 vCPUs (AMD EPYC).", "LAK residual resistivity in our DFT code, 2 runs (225 atoms): 785 to 1,016 s each on 16 vCPUs (AMD EPYC 9755, Intel Xeon Platinum 8259CL).", "r²SCAN single point on the perfect supercell in our DFT code, 2 runs (81 to 225 atoms): 13 to 53 s each on 16 vCPUs (AMD EPYC).", "PBEsol single point on the perfect supercell in our DFT code (225 atoms): 41 s on 16 vCPUs (AMD EPYC).", "RPBE single point on the perfect supercell in our DFT code (225 atoms): 43 s on 16 vCPUs (AMD EPYC).", "r²SCAN stresses of the perfect crystal, for its volume, in our DFT code (3 atoms): 15 s on 8 vCPUs (AMD EPYC)."]}